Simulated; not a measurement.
{"formula": "NaClO3", "space_group": "P2_13", "property": "refractive index and optical absorption", "method": {"name": "r²SCAN by independent particles, moved to HSE06's gap, without excitons, local fields, phonons or spin–orbit coupling", "program": "dft", "known_error": "In our tests on 54 crystals with direct gaps over 1.2 eV, it missed the refractive index measured below the gap by 3% on average, while Abbe numbers were about a quarter too high, and absorption near the edge was often only half the measured."}, "notes": ["The onsets share the error of HSE06's gap. In our tests on 19 crystals other than halides to which it gave over 6 eV, HSE06 missed the measured gap, mostly an edge of absorption, by 0.65 eV on average, and was usually too narrow.", "Coordinates of k are in the reciprocal axes of the conventional cell.", "The remaining notes are on the crystal's structure and ground state.", "The gap in r²SCAN is typically 20 to 30% too narrow, by our tests."], "values": {"refractive_index_at_long_wavelengths": 1.6, "electronic_permittivity": 2.58, "refractive_index_at_589_nm": 1.62, "abbe_number": 55, "onset_of_direct_absorption_at_1_per_μm_eV": 7.52, "onset_above_band_gap_eV": 0.0, "onset_of_direct_absorption_at_10_per_μm_eV": 7.52, "direct_absorption_at_589_nm_per_μm": 0, "efficiency_of_an_ideal_solar_cell_0.5_μm_thick_by_direct_absorption_percent": 0.0}, "measured": ["The measured refractive index is 1.515, for white light, by immersion in oils, on a powder (Swanson et al., NBS Circular 539, 1954).", "An index that is measured with visible or near-infrared light lies above its long-wavelength limit, and the more so the nearer the light is to the gap.", "Measured: electronic permittivity 2.26 (square of refractive index, labelled sodium D line).", "Measured: refractive index 1.5151 (G0_3, at 589 nm).", "Measured: refractive index 1.513 (at 656.3 nm, 298 K)."], "structure": {"cell": {"a": 6.538}, "sites": [["Na", "4a", 0.0693, 0.0693, 0.0693], ["Cl", "4a", 0.4152, 0.4152, 0.4152], ["O", "12b", 0.0008, 0.1994, 0.4064]], "relaxed_in": "r²SCAN", "starting_structure": "a measured one from the Crystallography Open Database"}, "ground_state": {"method": "r²SCAN", "program": "dft", "energy_above_hull_meV_per_atom": 121, "magnetic_order": "none"}, "notes_on_the_results": {"notes": ["Every transition is moved up by 1.29 eV, which makes the least direct gap 7.52 eV, as in HSE06. That is also its band gap.", "The transition across r²SCAN's least direct gap, at a point near k = (0.4, 0, 0), is allowed: its Kane energy 2|p|²/m is 1.09 eV, as a mean over polarisations. That is summed over the 2 transitions within about 0.03 eV of the lowest.", "Up to 15 eV, the mean ε₂, smoothed, has 5 peaks, of which the lowest in energy and the most prominent are 3.1 at 7.7 eV, 3.4 at 8.2 eV, 5.6 at 10.7 eV and 4.1 at 14.4 eV."]}, "run_times": {"this_property": ["HSE06 single point with band energies (20 atoms, 3×3×3 k-mesh, bands at 6 k-points): 33 s on 16 vCPUs (AMD EPYC).", "r²SCAN single point with independent-particle optics, 2 runs (20 atoms, 54 k-points): 14 s (1 k-point for the optics, 42 empty bands) and 1.8 min (65 empty bands) on 4 vCPUs (AMD EPYC).", "Together these used 17 vCPU-minutes."]}}